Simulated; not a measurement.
{"formula": "NiRhPtZn", "space_group": "I-4m2", "property": "electric field gradients and quadrupole couplings", "method": {"name": "r²SCAN", "program": "our DFT code", "known_error": "These runs use our DFT code's usual PAW data, as the ground state did."}, "notes": ["The gradients are for atoms at rest. Vzz is the tensor's principal value of largest size. A coupling is the size of eQVzz/h, for the isotope's tabulated quadrupole moment Q (Stone, IAEA, INDC(NDS)-0833, 2021).", "Spin–orbit coupling is left out, which can move the gradients at and beside Pt. In our tests it moved some heavy elements' by next to nothing, and Bi's in Bi₂Se₃ by over half.", "We haven't compared a gradient at Pt with measurement, so the known error doesn't cover it.", "The gradients are those of the magnetic state, whose order, uneven filling of the orbitals or slight distortion can give a site a gradient or an asymmetry that the structure's symmetry forbids. Where it makes a site's atoms differ, the largest is given. An NQR line leaves out the hyperfine field of that order, which would split it.", "The remaining notes are on the crystal's structure and ground state.", "r²SCAN can give a metal moments that are too large, or that the real one lacks, and can choose the wrong order."], "caution": "Some of these results are doubtful; see the notes after them.", "structure": {"cell": {"a": 3.946, "c": 6.821}, "sites": [["Ni", "2a", 0, 0, 0], ["Rh", "2c", 0, 0.5, 0.25], ["Pt", "2d", 0, 0.5, 0.75], ["Zn", "2b", 0, 0, 0.5]], "relaxed_in": "r²SCAN", "starting_structure": "a calculated one from the Alexandria database"}, "values": {"sites": {"Ni": {"Vzz_1e21_V_per_m2": -0.25, "asymmetry": 0.0, "isotope": "61Ni", "quadrupole_coupling_size_MHz": 0.991, "highest_NQR_line_MHz": 0.496}, "Rh": {"Vzz_1e21_V_per_m2": 3.29, "asymmetry": 0.0}, "Pt": {"Vzz_1e21_V_per_m2": 11.2, "asymmetry": 0.0, "Vzz_axis": "along c"}, "Zn": {"Vzz_1e21_V_per_m2": -1.51, "asymmetry": 0.0, "isotope": "67Zn", "quadrupole_coupling_size_MHz": 4.46, "highest_NQR_line_MHz": 1.34}}}, "ground_state": {"method": "r²SCAN", "program": "our DFT code", "energy_above_hull_meV_per_atom": 42, "magnetic_order": "ferromagnetic"}, "notes_on_the_results": {"notes": ["By Löwdin's projections in our DFT code, Pt's d orbitals hold 9.16 electrons, and dxy + dx²−y² − (dxz + dyz)/2 − dz² is −0.06, with z along the axis of Vzz. These counts move charge from anions to cations, so they compare only between sites with like neighbours, and to about 0.03 electron. A positive imbalance makes Vzz more positive, but uneven p orbitals, which aren't counted, often outweigh it.", "The gradient at Pt is what is left of large parts that cancel.", "The gradient at Ni is less sure than the known error says. In our repeats of gradients over 0.3 × 10²¹ V/m² that passed our other checks, our DFT code's and VASP's sizes differed by over a quarter at 17 of 48 sites of Ni, against 4% of the sites of most other elements.", "At Ni, Rh and Zn, a coarser mesh of k-points may change the gradient by up to a quarter, or by 0.04 × 10²¹ V/m² where it is small."]}, "run_times": {"this_property": ["Our DFT code, r²SCAN single point with electric field gradients (4 atoms, 19,200 k-points, spin-polarised): 2.4 min on 16 vCPUs (Intel Xeon).", "Our DFT code, r²SCAN single point with electric field gradients on a coarser k-mesh as a check (4 atoms, 7,776 k-points, spin-polarised): 2.5 min on 4 vCPUs (Intel Xeon).", "Our DFT code, r²SCAN single point (4 atoms, 4,000 k-points, spin-polarised): 2.1 min on 4 vCPUs (AMD EPYC).", "Together these used 57 vCPU-minutes."]}}